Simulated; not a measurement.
{"formula": "Ag2Cr3TaS8", "space_group": "R-3m", "property": "phonon spectrum", "method": {"name": "harmonic phonons by finite displacements in r²SCAN", "program": "Our DFT code for the forces and phonopy 4.13 for the interpolation, with our own scripts for the force constants and sums", "known_error": "In our tests of r²SCAN, 11 of 136 crystals with a measured structure had an imaginary mode, and in 7 crystals whose lowest mode was at 20i to 73i cm⁻¹, VASP's lay within 9 cm⁻¹ of it."}, "notes": ["The force constants are from frozen waves at 4 distinct wavevectors, on a superlattice that is at least 14 Å across. The softest waves were calculated again with more k-points.", "The zone's boundary is listed only where a wave doubles the cell.", "The dispersion's lines are in the reciprocal axes of the conventional cell, and run from Γ up to the wave that doubles the primitive cell. A point with * is interpolated, which is least sure for the lowest branches, and can make a real mode imaginary. Without the LO–TO splitting, its longitudinal modes may be too low at ζ = 0, and any interpolated point is less sure.", "A negative frequency is an imaginary one.", "Wavevectors q are in the reciprocal axes of the conventional cell.", "The values leave out spin–orbit coupling.", "The remaining notes are on the crystal's structure and ground state.", "r²SCAN can choose the wrong magnetic order, or give one to a crystal that really has none."], "caution": "Some of these results are doubtful; see the notes after them.", "values": {"has_imaginary_modes": true, "most_imaginary_frequency_cm-1": -19, "most_imaginary_at": "Γ", "highest_frequency_cm-1": 401, "optical_frequencies_at_gamma_cm-1": [-19, -19, 32, 78, 78, 85, 85, 90, 116, 136, 136, 143, 207, 207, 211, 237, 237, 244, 244, 244, 244, 250, 269, 272, 272, 273, 284, 284, 290, 299, 299, 335, 335, 349, 349, 355, 370, 382, 401], "frequencies_at_zone_boundary_cm-1": {"q = (1/2, 0, 1/2)": [-5, 21, 42, 70, 72, 73, 74, 83, 88, 91, 130, 130, 147, 159, 159, 166, 173, 226, 232, 236, 246, 248, 251, 251, 251, 255, 266, 269, 271, 291, 295, 305, 308, 318, 331, 347, 348, 357, 358, 360, 380, 390], "q = (0, 1/2, 1)": [35, 49, 53, 64, 73, 84, 90, 94, 97, 106, 125, 147, 155, 157, 163, 164, 168, 224, 229, 242, 245, 248, 250, 251, 253, 265, 265, 271, 276, 280, 298, 306, 307, 321, 331, 338, 339, 354, 364, 368, 369, 388], "q = (0, 0, 3/2)": [39, 39, 56, 56, 75, 89, 98, 98, 101, 101, 111, 112, 166, 166, 168, 208, 208, 218, 221, 221, 249, 249, 254, 254, 258, 258, 272, 272, 277, 284, 284, 297, 297, 310, 310, 326, 347, 358, 358, 378, 382, 394]}, "dispersion_cm-1": {"(ζ, 0, 0)": {"ζ = 0": [-19, -19, 0, 0, 0, 32, 78, 78, 85, 85, 90, 116, 136, 136, 143, 207, 207, 211, 237, 237, 244, 244, 244, 244, 250, 269, 272, 272, 273, 284, 284, 290, 299, 299, 335, 335, 349, 349, 355, 370, 382, 401], "ζ = 3/4*": [29, 45, 60, 60, 71, 80, 91, 91, 94, 97, 118, 127, 149, 155, 164, 187, 198, 224, 228, 232, 234, 248, 251, 254, 257, 259, 265, 268, 278, 289, 294, 296, 307, 317, 320, 328, 351, 353, 359, 370, 379, 394], "ζ = 3/2": [35, 49, 53, 64, 73, 84, 90, 94, 97, 106, 125, 147, 155, 157, 163, 164, 168, 224, 229, 242, 245, 248, 250, 251, 253, 265, 265, 271, 276, 280, 298, 306, 307, 321, 331, 338, 339, 354, 364, 368, 369, 388]}, "(ζ, ζ, 0)": {"ζ = 0": [-19, -19, 0, 0, 0, 32, 78, 78, 85, 85, 90, 116, 136, 136, 143, 207, 207, 211, 237, 237, 244, 244, 244, 244, 250, 269, 272, 272, 273, 284, 284, 290, 299, 299, 335, 335, 349, 349, 355, 370, 382, 401], "ζ = 1/3*": [32, 48, 48, 61, 66, 84, 88, 91, 92, 115, 128, 134, 141, 157, 159, 167, 193, 196, 236, 239, 245, 247, 249, 250, 257, 260, 266, 270, 271, 289, 297, 308, 311, 316, 334, 340, 346, 354, 359, 369, 371, 388], "ζ = 1/2": [35, 49, 53, 64, 73, 84, 90, 94, 97, 106, 125, 147, 155, 157, 163, 164, 168, 224, 229, 242, 245, 248, 250, 251, 253, 265, 265, 271, 276, 280, 298, 306, 307, 321, 331, 338, 339, 354, 364, 368, 369, 388]}, "(0, 0, ζ)": {"ζ = 0": [-19, -19, 0, 0, 0, 32, 78, 78, 85, 85, 90, 116, 136, 136, 143, 207, 207, 211, 237, 237, 244, 244, 244, 244, 250, 269, 272, 272, 273, 284, 284, 290, 299, 299, 335, 335, 349, 349, 355, 370, 382, 401], "ζ = 3/4*": [25, 25, 50, 50, 62, 70, 88, 88, 93, 93, 94, 114, 150, 150, 163, 206, 206, 214, 227, 227, 241, 241, 258, 258, 259, 261, 266, 266, 266, 287, 287, 298, 298, 307, 322, 322, 354, 355, 355, 374, 381, 399], "ζ = 3/2": [39, 39, 56, 56, 75, 89, 98, 98, 101, 101, 111, 112, 166, 166, 168, 208, 208, 218, 221, 221, 249, 249, 254, 254, 258, 258, 272, 272, 277, 284, 284, 297, 297, 310, 310, 326, 347, 358, 358, 378, 382, 394]}}, "density_of_states": {"bin_width_cm-1": 25, "percent_of_modes": [1, 5, 7, 10, 3, 6, 6, 3, 3, 11, 14, 7, 7, 6, 8, 4, 0], "percent_imaginary": 0.1}, "mean_frequency_cm-1": null, "zero_point_energy_meV_per_atom": null, "vibrational_entropy_J_per_K_mol_atoms": null, "isochoric_heat_capacity_J_per_K_mol_atoms": null}, "structure": {"cell": {"a": 7.308, "c": 17.527}, "sites": [["Ag", "6c", 0, 0, 0.3724], ["Cr", "9d", 0.5, 0, 0.5], ["Ta", "3a", 0, 0, 0], ["S", "6c", 0, 0, 0.2337], ["S", "18h", 0.151, 0.849, 0.088]], "relaxed_in": "r²SCAN", "starting_structure": "a calculated one from the Materials Project"}, "ground_state": {"method": "r²SCAN", "program": "our DFT code", "energy_above_hull_meV_per_atom": 3, "magnetic_order": "antiferromagnetic"}, "notes_on_the_results": {"notes": ["With so small a gap the electrons are smeared by 0.15 eV, as a metal's are, which can put some of them across it.", "The band gap in r²SCAN is too small for Born charges, so the LO–TO splitting is left out near Γ, and the top of each band of modes may be too low. So may the highest frequency, and any gap between the bands may be too wide or not be real.", "There are imaginary modes at 2 of the 4 wavevectors that were calculated. The lowest calculated mode is 19i cm⁻¹ at Γ. It has 52% of its kinetic energy on Ta, 25% on S and 21% on Cr, and moves the atoms mostly perpendicular to c. Ta moves furthest. So the crystal would probably distort at 0 K, unless zero-point motion prevents it. Heat can make such a structure stable, which harmonic phonons can't show.", "The sums over the modes don't count as values, since they need every mode to be real. With every imaginary mode, which is 0.1% of all, taken as a real one of the same size, the sums over the zone give a mean frequency of 217 cm⁻¹, a zero-point energy of 40.4 meV per atom, and at 298 K an entropy of 29.7 and a heat capacity of 22.4 J/(K·mol of atoms).", "The forces are those of its calculated antiferromagnetic order at 0 K.", "The remaining notes are on the crystal's structure and ground state.", "The ground state's band edges weren't searched for again with spin–orbit coupling, so its gap with that may be too wide.", "Calculated moments can open a gap as narrow as this crystal's in one that is really a metal, as r²SCAN's do in TaSe₂, though a real gap may also be wider."]}, "run_times": {"this_property": ["Our DFT code, r²SCAN single point, 77 runs (spin-polarised): from 26 s (28 atoms, 108 k-points) to 10 min (56 atoms, 128 k-points) on 16 vCPUs, summing to 5.0 h.", "phonopy, phonon spectrum and thermal properties from given force constants (14 atoms): 1 s on 4 vCPUs (AMD EPYC).", "phonopy, phonon density of states from given force constants (14 atoms): 2 s on 4 vCPUs (AMD EPYC).", "phonopy, phonon dispersion from given force constants (14 atoms): 1 s on 4 vCPUs (AMD EPYC).", "Together these used 79 vCPU-hours."]}}